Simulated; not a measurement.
{"material": "amorphous Ti₀.₉Y₀.₁O₁.₁₉N₀.₅₁ on SiGe₃", "family": "amorphous insulators on silicon, germanium and other cubic channels", "design": {"channel": "SiGe3", "host": "Ti", "guest": "Y", "share": 0.1, "nitrogen": 0.3}, "what": "one periodic stack of amorphous Ti₀.₉Y₀.₁O₁.₁₉N₀.₅₁ and SiGe₃(001), with two interfaces", "formula": "Ti44Y5Ge64N29O68Si24", "method": "A stack is periodic, with two abrupt interfaces on SiGe₃(001), and has no native oxide, interlayer, hydrogen or fixed charge. The insulator has just enough extra anions to take the electrons of the faces' cut bonds. The channel is an unstrained, ordered cell of eight atoms, and not a random alloy. The insulator was melted and quenched between the faces by the learned potential PET-MAD, with every mass set to 25 u, under restraints that keep the channel whole, its back bonds free of anions, the anions apart and the film unpolarised. Then r²SCAN relaxed it for up to about eight steps at one k-point, with the channel's inner planes held, and lined up the two sides by the potentials at their atoms. The insulator's edges are medians over 6 cells of the glass alone, which PET-MAD quenched and r²SCAN relaxed. They are from PBE0 with 1/ε∞ of exact exchange, in one snapshot of PET-MAD's zero-point and 300 K vibrations. The channel's edges are HSE06's at r²SCAN's lattice, with the valence edge raised as spin–orbit coupling raises r²SCAN's. The code is our DFT code, but for the channel's lattice and spin–orbit shift and the glass's ε∞, which are VASP's.", "check_against_measurements": {"summary": "This method failed its check, against internal photoemission from one group on 12 channels and photoemission from seven groups on silicon. Between channels, a change in the insulator's conduction edge over the channel's valence edge was 0.68 eV off (root mean square), where 0.5 was allowed and predicting no change gives 0.70. A change of insulator was 0.69 eV off for electrons, against 0.64, and 0.87 for holes, against 0.92. Without silica, both were about twice as far off as predicting no change. Against internal photoemission, the conduction edges of insulators other than silica lay 0.5 eV too low on silicon, on average, and 0.5 eV too high on germanium. Barriers for holes were 0.7 eV too high on average, and Al₂O₃'s and HfO₂'s on silicon 0.9 to 2.3 eV too high. Nine of the alloy channels weren't compared, SiGe among them. The channel's gap, which the barrier for electrons subtracts, is unchecked, as are the density, the permittivity and the bonds.", "properties": {}}, "caveats": ["The potential feels no long-range field, and it sets where the ions near the interface end up, and so the interface's dipole. Melting eight pairs again in r²SCAN moved their mean barriers by up to 0.7 eV, and the standard errors leave that out.", "A stack has a gap if r²SCAN gives it over 0.3 eV at its one k-point. The others are averaged in, and the mean is unsound if they are the majority.", "By our own rule, a cell is partly crystallised if its cations' strongest Bragg peak is over half a perfect crystal's. Glassy ones have 0.15 to 0.4 of it, and some lie between.", "The hybrid's gaps of these glasses can miss those of real films by about 2 eV either way. Silica's is 9.9 eV against a measured 8.9 (Afanas'ev and Stesmans, 2000)."], "this_stack": {"electron_barrier_ev": 0.584, "hole_barrier_ev": 1.727, "r2scan_gap_at_one_k_point_ev": 0.374}, "mean_of_all_stacks": {"electron_barrier_ev": 0.331, "hole_barrier_ev": 1.98, "percent_with_a_gap": 70.0}, "partly_crystallised": false, "strongest_bragg_peak_of_the_cations": 0.241, "mean_atom_of_the_channel_faces": {"bonds_to_insulator_anions": 1.812, "bonds_to_insulator_cations": 0.125, "bonds_along_the_face": 0.125, "share_with_under_four_bonds": 0.125}, "largest_force_left_ev_angstrom": 0.203, "quench_ps": 13.8, "structure_from_learned_potential": {"lattice_angstrom": [[11.229, 0.0, 0.0], [0.0, 11.229, 0.0], [0.0, 0.0, 30.929]], "sites_fractional": [["Ge", 0.0447, 0.033, 0.4522], ["Ge", 0.2424, 0.2511, 0.442], ["Ge", 0.9724, 0.475, 0.4588], ["Ge", 0.2576, 0.7743, 0.4503], ["Ge", 0.4724, 0.9802, 0.4445], ["Ge", 0.8064, 0.2979, 0.451], ["Ge", 0.4717, 0.4599, 0.4483], ["Ge", 0.7329, 0.7818, 0.4721], ["Ge", 0.3701, 0.124, 0.4001], ["Ge", 0.3655, 0.6195, 0.4089], ["Ge", 0.8823, 0.1271, 0.4084], ["Ge", 0.8636, 0.6379, 0.4186], ["Si", 0.1145, 0.387, 0.4054], ["Si", 0.1295, 0.8847, 0.4033], ["Si", 0.6363, 0.3735, 0.4075], ["Si", 0.6265, 0.8688, 0.4088], ["Si", 0.2485, 0.9989, 0.3587], ["Si", 0.2453, 0.5002, 0.3624], ["Si", 0.7499, 0.9986, 0.3656], ["Si", 0.7518, 0.5087, 0.3659], ["Ge", 0.0022, 0.2515, 0.3616], ["Ge", 0.9964, 0.7493, 0.3666], ["Ge", 0.5079, 0.2525, 0.3625], ["Ge", 0.5001, 0.7453, 0.3645], ["Ge", 0.1264, 0.1236, 0.3177], ["Ge", 0.3736, 0.3764, 0.3177], ["Ge", 0.1264, 0.6236, 0.3177], ["Ge", 0.3736, 0.8764, 0.3177], ["Ge", 0.6264, 0.1236, 0.3177], ["Ge", 0.8736, 0.3764, 0.3177], ["Ge", 0.6264, 0.6236, 0.3177], ["Ge", 0.8736, 0.8764, 0.3177], ["Ge", 0.0014, 0.9986, 0.2713], ["Ge", 0.2486, 0.2514, 0.2713], ["Ge", 0.0014, 0.4986, 0.2713], ["Ge", 0.2486, 0.7514, 0.2713], ["Ge", 0.5014, 0.9986, 0.2713], ["Ge", 0.7486, 0.2514, 0.2713], ["Ge", 0.5014, 0.4986, 0.2713], ["Ge", 0.7486, 0.7514, 0.2713], ["Ge", 0.3736, 0.1236, 0.2259], ["Ge", 0.3736, 0.6236, 0.2259], ["Ge", 0.8736, 0.1236, 0.2259], ["Ge", 0.8736, 0.6236, 0.2259], ["Si", 0.1264, 0.3764, 0.2259], ["Si", 0.1264, 0.8764, 0.2259], ["Si", 0.6264, 0.3764, 0.2259], ["Si", 0.6264, 0.8764, 0.2259], ["Si", 0.2486, 0.9986, 0.1815], ["Si", 0.2486, 0.4986, 0.1815], ["Si", 0.7486, 0.9986, 0.1815], ["Si", 0.7486, 0.4986, 0.1815], ["Ge", 0.0014, 0.2514, 0.1815], ["Ge", 0.0014, 0.7514, 0.1815], ["Ge", 0.5014, 0.2514, 0.1815], ["Ge", 0.5014, 0.7514, 0.1815], ["Ge", 0.1264, 0.1236, 0.1361], ["Ge", 0.3736, 0.3764, 0.1361], ["Ge", 0.1264, 0.6236, 0.1361], ["Ge", 0.3736, 0.8764, 0.1361], ["Ge", 0.6264, 0.1236, 0.1361], ["Ge", 0.8736, 0.3764, 0.1361], ["Ge", 0.6264, 0.6236, 0.1361], ["Ge", 0.8736, 0.8764, 0.1361], ["Ge", 0.0068, 0.9915, 0.0859], ["Ge", 0.2541, 0.247, 0.0877], ["Ge", 0.001, 0.4954, 0.087], ["Ge", 0.252, 0.7517, 0.0884], ["Ge", 0.4949, 0.0006, 0.0878], ["Ge", 0.7556, 0.2452, 0.0884], ["Ge", 0.5042, 0.4923, 0.0881], ["Ge", 0.7564, 0.7476, 0.0874], ["Ge", 0.3692, 0.1189, 0.0366], ["Ge", 0.3632, 0.6102, 0.0437], ["Ge", 0.8755, 0.1151, 0.0407], ["Ge", 0.8819, 0.6224, 0.0376], ["Si", 0.1261, 0.365, 0.0431], ["Si", 0.1453, 0.8772, 0.038], ["Si", 0.6337, 0.3684, 0.0429], ["Si", 0.6256, 0.8776, 0.0456], ["Si", 0.2331, 0.0209, 0.9838], ["Si", 0.2348, 0.4902, 0.9962], ["Si", 0.7287, 0.0097, 0.9983], ["Si", 0.731, 0.508, 0.9976], ["Ge", 0.0226, 0.2211, 0.9944], ["Ge", 0.0516, 0.7208, 0.9942], ["Ge", 0.5296, 0.2261, 0.9941], ["Ge", 0.5226, 0.7187, 0.0086], ["O", 0.6552, 0.896, 0.6705], ["Ti", 0.5291, 0.9746, 0.8452], ["Ti", 0.5885, 0.9531, 0.7302], ["O", 0.4003, 0.9026, 0.8655], ["Ti", 0.1269, 0.1165, 0.5378], ["Ti", 0.1483, 0.738, 0.8047], ["Ti", 0.8863, 0.5762, 0.752], ["N", 0.2231, 0.992, 0.5584], ["N", 0.0592, 0.7048, 0.8557], ["O", 0.7283, 0.5831, 0.7401], ["N", 0.1217, 0.9897, 0.8772], ["O", 0.6677, 0.111, 0.8324], ["Ti", 0.5357, 0.5232, 0.6359], ["O", 0.9991, 0.1887, 0.7512], ["O", 0.2484, 0.2194, 0.5565], ["O", 0.6413, 0.1207, 0.6377], ["Ti", 0.623, 0.2493, 0.7984], ["N", 0.214, 0.0517, 0.7255], ["Ti", 0.903, 0.8553, 0.7607], ["O", 0.2859, 0.5132, 0.5336], ["O", 0.4606, 0.1211, 0.8703], ["Ti", 0.0848, 0.1486, 0.9051], ["Ti", 0.6033, 0.2652, 0.6177], ["Ti", 0.8888, 0.9488, 0.5503], ["O", 0.4719, 0.2144, 0.5836], ["N", 0.5308, 0.6339, 0.792], ["Ti", 0.3613, 0.8163, 0.5934], ["Ti", 0.8374, 0.0992, 0.8482], ["Ti", 0.6053, 0.1724, 0.8967], ["Y", 0.7204, 0.715, 0.6832], ["O", 0.526, 0.4549, 0.5797], ["N", 0.7867, 0.9288, 0.4925], ["O", 0.8709, 0.9758, 0.8832], ["O", 0.8656, 0.6938, 0.6352], ["O", 0.1452, 0.363, 0.6964], ["N", 0.676, 0.6917, 0.5151], ["Ti", 0.7286, 0.8694, 0.9075], ["O", 0.1993, 0.5033, 0.8815], ["O", 0.7484, 0.8597, 0.5804], ["O", 0.7977, 0.2511, 0.7823], ["O", 0.0641, 0.1729, 0.6612], ["N", 0.369, 0.5239, 0.7388], ["Ti", 0.5635, 0.4848, 0.8354], ["Ti", 0.8661, 0.363, 0.9136], ["N", 0.1369, 0.5868, 0.9731], ["N", 0.119, 0.911, 0.6576], ["O", 0.4423, 0.7189, 0.5582], ["N", 0.1728, 0.5798, 0.7858], ["O", 0.7064, 0.5865, 0.8511], ["Ti", 0.2962, 0.0268, 0.8776], ["O", 0.0801, 0.5664, 0.5902], ["O", 0.2071, 0.7527, 0.5824], ["O", 0.9807, 0.8208, 0.5681], ["Ti", 0.128, 0.8603, 0.539], ["Ti", 0.6881, 0.0582, 0.507], ["Ti", 0.8388, 0.1298, 0.7392], ["O", 0.7413, 0.0674, 0.5628], ["O", 0.3733, 0.8751, 0.4667], ["O", 0.8468, 0.7552, 0.8891], ["O", 0.1874, 0.6461, 0.6867], ["O", 0.629, 0.004, 0.9005], ["N", 0.7634, 0.4665, 0.9453], ["O", 0.0599, 0.8629, 0.7778], ["Ti", 0.8821, 0.6203, 0.854], ["Ti", 0.2133, 0.1928, 0.6924], ["Ti", 0.008, 0.8506, 0.89], ["N", 0.1207, 0.3551, 0.7944], ["Ti", 0.9734, 0.3201, 0.677], ["O", 0.9191, 0.7261, 0.7214], ["O", 0.8758, 0.9906, 0.6299], ["N", 0.7645, 0.2074, 0.4974], ["O", 0.7785, 0.9185, 0.962], ["Ti", 0.6734, 0.7303, 0.8025], ["O", 0.982, 0.1802, 0.8505], ["O", 0.6236, 0.7513, 0.9184], ["N", 0.0458, 0.7738, 0.9383], ["O", 0.5163, 0.4935, 0.5006], ["O", 0.6452, 0.1167, 0.9775], ["O", 0.5197, 0.5127, 0.8975], ["N", 0.1487, 0.1503, 0.474], ["Ti", 0.5612, 0.6108, 0.5464], ["N", 0.0407, 0.5174, 0.5085], ["N", 0.2979, 0.1065, 0.6485], ["O", 0.4344, 0.9759, 0.7105], ["N", 0.9798, 0.2764, 0.9404], ["O", 0.578, 0.3207, 0.8529], ["O", 0.836, 0.548, 0.5595], ["O", 0.3048, 0.2633, 0.7392], ["Ti", 0.6413, 0.5888, 0.9232], ["O", 0.9668, 0.1016, 0.5636], ["Ti", 0.715, 0.9787, 0.6239], ["O", 0.4399, 0.9604, 0.5902], ["O", 0.6077, 0.4137, 0.7807], ["O", 0.3675, 0.3372, 0.4667], ["Ti", 0.3442, 0.6353, 0.6829], ["O", 0.4964, 0.1985, 0.7732], ["O", 0.5066, 0.9672, 0.7852], ["O", 0.305, 0.7565, 0.8061], ["N", 0.1738, 0.7429, 0.4977], ["O", 0.3561, 0.7975, 0.6535], ["O", 0.8764, 0.0113, 0.7956], ["N", 0.9272, 0.4982, 0.8064], ["Ti", 0.965, 0.4647, 0.5688], ["Y", 0.3595, 0.368, 0.8983], ["Ti", 0.0916, 0.6011, 0.9116], ["N", 0.0275, 0.965, 0.505], ["O", 0.2296, 0.205, 0.8917], ["Ti", 0.096, 0.4862, 0.8298], ["N", 0.6394, 0.6391, 0.6062], ["O", 0.7701, 0.2285, 0.8915], ["O", 0.9084, 0.9732, 0.7165], ["O", 0.7347, 0.3028, 0.587], ["Ti", 0.3457, 0.096, 0.5904], ["N", 0.1139, 0.1036, 0.9681], ["O", 0.5828, 0.38, 0.6602], ["O", 0.6936, 0.8252, 0.7509], ["Ti", 0.1634, 0.6038, 0.5377], ["O", 0.5325, 0.0568, 0.4894], ["O", 0.8474, 0.2104, 0.689], ["N", 0.9314, 0.4326, 0.7253], ["O", 0.6785, 0.0807, 0.7343], ["O", 0.8485, 0.725, 0.8], ["O", 0.961, 0.3167, 0.54], ["N", 0.2881, 0.067, 0.813], ["Ti", 0.3538, 0.5984, 0.7948], ["Ti", 0.7801, 0.6909, 0.5841], ["Ti", 0.2232, 0.405, 0.7466], ["Ti", 0.3686, 0.0868, 0.7642], ["Y", 0.0644, 0.718, 0.6388], ["O", 0.5123, 0.2639, 0.9373], ["O", 0.9526, 0.3868, 0.6271], ["Y", 0.0945, 0.066, 0.7975], ["O", 0.3138, 0.4161, 0.9625], ["O", 0.3693, 0.5431, 0.6371], ["N", 0.537, 0.6247, 0.6892], ["Y", 0.3914, 0.3604, 0.5416], ["N", 0.6147, 0.6038, 0.9849], ["O", 0.311, 0.9904, 0.9416], ["O", 0.651, 0.8457, 0.8405], ["Ti", 0.5499, 0.5379, 0.7404], ["Ti", 0.951, 0.3415, 0.776], ["Ti", 0.8399, 0.2214, 0.5537], ["O", 0.3939, 0.4709, 0.8306], ["Ti", 0.0024, 0.0165, 0.6673], ["Ti", 0.2803, 0.9585, 0.6793], ["N", 0.9602, 0.5073, 0.8901]]}, "structure_after_r2scan": {"lattice_angstrom": [[11.229, 0.0, 0.0], [0.0, 11.229, 0.0], [0.0, 0.0, 30.929]], "sites_fractional": [["Ge", 0.0427, 0.0393, 0.4555], ["Ge", 0.2405, 0.254, 0.4448], ["Ge", 0.966, 0.4671, 0.4616], ["Ge", 0.257, 0.7796, 0.4546], ["Ge", 0.4692, 0.9847, 0.4482], ["Ge", 0.7985, 0.2991, 0.4542], ["Ge", 0.468, 0.4646, 0.4507], ["Ge", 0.7051, 0.8057, 0.4823], ["Ge", 0.369, 0.1266, 0.4014], ["Ge", 0.3599, 0.6218, 0.4119], ["Ge", 0.8802, 0.1311, 0.4119], ["Ge", 0.8726, 0.6247, 0.4127], ["Si", 0.1135, 0.3887, 0.4059], ["Si", 0.1296, 0.8892, 0.4071], ["Si", 0.6326, 0.377, 0.4102], ["Si", 0.6256, 0.8719, 0.41], ["Si", 0.2479, 0.9988, 0.3601], ["Si", 0.2446, 0.5018, 0.3633], ["Si", 0.7526, 0.0008, 0.3667], ["Si", 0.7492, 0.5047, 0.3648], ["Ge", 0.001, 0.2512, 0.3628], ["Ge", 0.9996, 0.7538, 0.3666], ["Ge", 0.5085, 0.2542, 0.3634], ["Ge", 0.4984, 0.7444, 0.3662], ["Ge", 0.1264, 0.1236, 0.3177], ["Ge", 0.3736, 0.3764, 0.3177], ["Ge", 0.1264, 0.6236, 0.3177], ["Ge", 0.3736, 0.8764, 0.3177], ["Ge", 0.6264, 0.1236, 0.3177], ["Ge", 0.8736, 0.3764, 0.3177], ["Ge", 0.6264, 0.6236, 0.3177], ["Ge", 0.8736, 0.8764, 0.3177], ["Ge", 0.0014, 0.9986, 0.2713], ["Ge", 0.2486, 0.2514, 0.2713], ["Ge", 0.0014, 0.4986, 0.2713], ["Ge", 0.2486, 0.7514, 0.2713], ["Ge", 0.5014, 0.9986, 0.2713], ["Ge", 0.7486, 0.2514, 0.2713], ["Ge", 0.5014, 0.4986, 0.2713], ["Ge", 0.7486, 0.7514, 0.2713], ["Ge", 0.3736, 0.1236, 0.2259], ["Ge", 0.3736, 0.6236, 0.2259], ["Ge", 0.8736, 0.1236, 0.2259], ["Ge", 0.8736, 0.6236, 0.2259], ["Si", 0.1264, 0.3764, 0.2259], ["Si", 0.1264, 0.8764, 0.2259], ["Si", 0.6264, 0.3764, 0.2259], ["Si", 0.6264, 0.8764, 0.2259], ["Si", 0.2486, 0.9986, 0.1815], ["Si", 0.2486, 0.4986, 0.1815], ["Si", 0.7486, 0.9986, 0.1815], ["Si", 0.7486, 0.4986, 0.1815], ["Ge", 0.0014, 0.2514, 0.1815], ["Ge", 0.0014, 0.7514, 0.1815], ["Ge", 0.5014, 0.2514, 0.1815], ["Ge", 0.5014, 0.7514, 0.1815], ["Ge", 0.1264, 0.1236, 0.1361], ["Ge", 0.3736, 0.3764, 0.1361], ["Ge", 0.1264, 0.6236, 0.1361], ["Ge", 0.3736, 0.8764, 0.1361], ["Ge", 0.6264, 0.1236, 0.1361], ["Ge", 0.8736, 0.3764, 0.1361], ["Ge", 0.6264, 0.6236, 0.1361], ["Ge", 0.8736, 0.8764, 0.1361], ["Ge", 0.0055, 0.9935, 0.0878], ["Ge", 0.2521, 0.249, 0.0892], ["Ge", 0.9988, 0.4984, 0.089], ["Ge", 0.2505, 0.7534, 0.0897], ["Ge", 0.4915, 0.0039, 0.0893], ["Ge", 0.7537, 0.2458, 0.0901], ["Ge", 0.5029, 0.4953, 0.0894], ["Ge", 0.7547, 0.7475, 0.0892], ["Ge", 0.3653, 0.1225, 0.038], ["Ge", 0.3597, 0.6122, 0.0449], ["Ge", 0.8734, 0.1163, 0.0434], ["Ge", 0.8785, 0.6237, 0.0399], ["Si", 0.1224, 0.3687, 0.0463], ["Si", 0.1424, 0.8814, 0.0406], ["Si", 0.6322, 0.3713, 0.0456], ["Si", 0.6242, 0.8803, 0.0494], ["Si", 0.2265, 0.0254, 0.9875], ["Si", 0.2274, 0.494, 0.9998], ["Si", 0.7247, 0.011, 0.0031], ["Si", 0.7295, 0.5093, 0.0013], ["Ge", 0.0172, 0.2275, 0.9995], ["Ge", 0.0447, 0.7263, 0.9999], ["Ge", 0.5262, 0.2314, 0.9989], ["Ge", 0.5263, 0.7175, 0.0144], ["O", 0.6499, 0.9079, 0.6767], ["Ti", 0.5228, 0.9838, 0.8471], ["Ti", 0.5793, 0.9792, 0.7324], ["O", 0.3962, 0.9133, 0.8699], ["Ti", 0.1133, 0.1408, 0.5414], ["Ti", 0.1395, 0.7495, 0.8112], ["Ti", 0.8766, 0.5936, 0.7593], ["N", 0.2076, 0.0179, 0.561], ["N", 0.0508, 0.7151, 0.8622], ["O", 0.7156, 0.6091, 0.7515], ["N", 0.1116, 0.9994, 0.8832], ["O", 0.6559, 0.1201, 0.8368], ["Ti", 0.5237, 0.539, 0.6403], ["O", 0.991, 0.2062, 0.7571], ["O", 0.2343, 0.2394, 0.5629], ["O", 0.6285, 0.1265, 0.6455], ["Ti", 0.6137, 0.2556, 0.8007], ["N", 0.2056, 0.0661, 0.7274], ["Ti", 0.8939, 0.8721, 0.7668], ["O", 0.2763, 0.519, 0.5346], ["O", 0.4486, 0.1307, 0.8747], ["Ti", 0.0778, 0.1523, 0.91], ["Ti", 0.5885, 0.2666, 0.6226], ["Ti", 0.8852, 0.9621, 0.5528], ["O", 0.4654, 0.2145, 0.5847], ["N", 0.5243, 0.6424, 0.8004], ["Ti", 0.3582, 0.7843, 0.6101], ["Ti", 0.8272, 0.1095, 0.8539], ["Ti", 0.5938, 0.1827, 0.8989], ["Y", 0.7142, 0.7259, 0.6884], ["O", 0.5034, 0.4755, 0.5828], ["N", 0.773, 0.9451, 0.4994], ["O", 0.8615, 0.9845, 0.8879], ["O", 0.8569, 0.7075, 0.64], ["O", 0.1314, 0.3805, 0.7051], ["N", 0.6771, 0.702, 0.5234], ["Ti", 0.7145, 0.8767, 0.9109], ["O", 0.1937, 0.5148, 0.8874], ["O", 0.7484, 0.872, 0.587], ["O", 0.7931, 0.2636, 0.7903], ["O", 0.051, 0.1939, 0.6674], ["N", 0.3591, 0.5411, 0.7461], ["Ti", 0.5569, 0.4924, 0.8414], ["Ti", 0.8603, 0.3681, 0.917], ["N", 0.1302, 0.5943, 0.9788], ["N", 0.1174, 0.9259, 0.6619], ["O", 0.4388, 0.7334, 0.5615], ["N", 0.1637, 0.5917, 0.7924], ["O", 0.7015, 0.5809, 0.8622], ["Ti", 0.2908, 0.0364, 0.8806], ["O", 0.0756, 0.5866, 0.5909], ["O", 0.2093, 0.7748, 0.5915], ["O", 0.9836, 0.8418, 0.5751], ["Ti", 0.1259, 0.8783, 0.5437], ["Ti", 0.6759, 0.0754, 0.5136], ["Ti", 0.8317, 0.1467, 0.744], ["O", 0.7322, 0.0804, 0.5694], ["O", 0.3777, 0.8749, 0.4711], ["O", 0.8371, 0.764, 0.8957], ["O", 0.1697, 0.6421, 0.6895], ["O", 0.6198, 0.0157, 0.9053], ["N", 0.7578, 0.4669, 0.9494], ["O", 0.0496, 0.8763, 0.7852], ["Ti", 0.8712, 0.6281, 0.861], ["Ti", 0.2012, 0.2115, 0.698], ["Ti", 0.9976, 0.8587, 0.8959], ["N", 0.1102, 0.367, 0.8029], ["Ti", 0.9633, 0.3405, 0.6838], ["O", 0.908, 0.7412, 0.728], ["O", 0.8703, 0.0093, 0.6398], ["N", 0.7551, 0.2224, 0.5041], ["O", 0.7704, 0.9233, 0.9655], ["Ti", 0.6658, 0.7478, 0.8024], ["O", 0.9725, 0.1905, 0.8569], ["O", 0.6125, 0.7569, 0.9247], ["N", 0.0378, 0.784, 0.9445], ["O", 0.5113, 0.5039, 0.503], ["O", 0.6385, 0.1187, 0.9865], ["O", 0.511, 0.5177, 0.9035], ["N", 0.1419, 0.1616, 0.4779], ["Ti", 0.5467, 0.6187, 0.55], ["N", 0.0285, 0.5205, 0.5105], ["N", 0.2853, 0.1422, 0.6516], ["O", 0.4322, 0.016, 0.7128], ["N", 0.9684, 0.2838, 0.9466], ["O", 0.5712, 0.3273, 0.8566], ["O", 0.8281, 0.5557, 0.5666], ["O", 0.2906, 0.2766, 0.7475], ["Ti", 0.6368, 0.5938, 0.9259], ["O", 0.954, 0.1124, 0.5688], ["Ti", 0.7152, 0.9913, 0.63], ["O", 0.3767, 0.9524, 0.6155], ["O", 0.5986, 0.4216, 0.7848], ["O", 0.3648, 0.3407, 0.47], ["Ti", 0.3245, 0.6494, 0.692], ["O", 0.478, 0.2086, 0.7818], ["O", 0.4963, 0.973, 0.7875], ["O", 0.2953, 0.7653, 0.8166], ["N", 0.1759, 0.7563, 0.5039], ["O", 0.342, 0.8083, 0.6767], ["O", 0.8672, 0.0243, 0.8014], ["N", 0.9177, 0.5131, 0.8133], ["Ti", 0.9589, 0.477, 0.5753], ["Y", 0.3503, 0.3741, 0.9019], ["Ti", 0.087, 0.6125, 0.9172], ["N", 0.017, 0.9743, 0.509], ["O", 0.2222, 0.2106, 0.8971], ["Ti", 0.0867, 0.5003, 0.8365], ["N", 0.6299, 0.6489, 0.6119], ["O", 0.7609, 0.2354, 0.8963], ["O", 0.9067, 0.993, 0.7235], ["O", 0.7239, 0.3125, 0.5949], ["Ti", 0.328, 0.11, 0.5955], ["N", 0.1078, 0.1107, 0.9736], ["O", 0.5503, 0.3843, 0.6614], ["O", 0.6883, 0.8475, 0.7557], ["Ti", 0.1519, 0.6086, 0.5366], ["O", 0.523, 0.0631, 0.4941], ["O", 0.8337, 0.2347, 0.696], ["N", 0.9152, 0.4491, 0.7327], ["O", 0.6672, 0.1076, 0.7443], ["O", 0.8382, 0.7402, 0.8076], ["O", 0.9585, 0.3253, 0.5499], ["N", 0.2754, 0.0712, 0.8172], ["Ti", 0.3486, 0.6114, 0.8028], ["Ti", 0.7688, 0.7013, 0.5883], ["Ti", 0.2111, 0.4197, 0.7548], ["Ti", 0.353, 0.1012, 0.7675], ["Y", 0.0536, 0.7347, 0.6415], ["O", 0.5075, 0.2685, 0.9424], ["O", 0.9463, 0.4146, 0.6347], ["Y", 0.0817, 0.079, 0.8035], ["O", 0.3048, 0.4192, 0.9662], ["O", 0.3663, 0.6097, 0.6352], ["N", 0.5364, 0.6245, 0.6949], ["Y", 0.383, 0.3672, 0.5437], ["N", 0.6158, 0.606, 0.9897], ["O", 0.3024, 0.9945, 0.9453], ["O", 0.6429, 0.8548, 0.8457], ["Ti", 0.5389, 0.5462, 0.7471], ["Ti", 0.9393, 0.3564, 0.7826], ["Ti", 0.8294, 0.2351, 0.5604], ["O", 0.3859, 0.4801, 0.8369], ["Ti", 0.0045, 0.0328, 0.6743], ["Ti", 0.2814, 0.9779, 0.6775], ["N", 0.9565, 0.5183, 0.8965]]}, "definitions": "The barrier for holes is the channel's valence edge less the insulator's, and that for electrons is the insulator's conduction edge less the channel's. By our own rule, the glass's valence edge passes over one filled level for every 20 anions, which in oxides usually puts it 0.2 to 0.7 eV under the highest, and with nitrogen can put it further. Its conduction edge passes over up to as many empty levels that are spread over fewer than ten atoms.", "run_times": ["r²SCAN and HSE06 on the channel's crystal in our DFT code (8 atoms): 227 s on 16 vCPUs (AMD EPYC).", "melt, quench and vibrations of the glass with PET-MAD, 6 runs (108 atoms): 2,085 to 2,229 s each on 4 vCPUs (AMD EPYC).", "r²SCAN relaxation of the glass in our DFT code, 6 runs (108 atoms): 221 to 739 s each on 16 vCPUs (Intel Xeon).", "levels of the glass in our DFT code, once with HSE06 and twice with dielectric-dependent PBE0, 6 runs (108 atoms): 300 to 381 s each on 16 vCPUs (AMD EPYC, Intel Xeon).", "melt and quench of the insulator on the channel with PET-MAD, 10 runs (234 atoms): 623 to 1,504 s each on 16 vCPUs (AMD EPYC, Intel Xeon).", "r²SCAN relaxation of the stack in our DFT code, 10 runs (234 atoms): 295 to 646 s each on 16 vCPUs (Intel Xeon)."]}